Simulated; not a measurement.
{"series": "regular sites of one stack as traps, in a stack of amorphous Al₂O₃ on amorphous InGaZn₄O₇", "what_changes": "its site", "about": "These values are gathered from the members' own records, and the series may have further members that aren't given here. A pair of members is compared in the methods that have both. The methods disagree on it if two put it in opposite orders, each by more than any stated margin, and it's otherwise too close to tell if one is within that margin. Signs are counted likewise. A percentage is null where the mean size is within the margin. Agreement between methods doesn't show that they're right.", "quantities": [{"quantity": "the level +1/0, in eV over the valence edge of amorphous InGaZn₄O₇", "methods_and_checks": ["Plane-wave PAW DFT, with waves that fade out about a cutoff of 510 eV and end at 561, the one k-point (¼, ¼, ¼) and 0.01 eV of Gaussian smearing. The meta-GGA r²SCAN and the screened hybrid HSE06 each relaxed all the atoms, at a fixed lattice. Each cell is a periodic stack of 200 to 350 atoms or so, and a charge's images are corrected for in a model of layered dielectrics. Each charge has the lowest form that a search found near that site with the charge kept at the defect. Where a level lies outside the stack's gap, one of its charges is only metastable, and may lie several eV over a form that gives its carrier to the bands. A layer's band edges are calculated apart, in the same functional on a k-mesh, and lined up by the potential at its inner atoms. They are the bulk material's, and lack a thin layer's confinement, though a monolayer's are those of the lone sheet. A crystal's have r²SCAN's shift from spin–orbit coupling, which nothing else has, and a glass's lie in the tails of its bands. Against 10 measured levels of dangling bonds at Si and SiC under SiO₂, HSE06 was 0.58 eV off on average (28% of the gap). That failed our check, as it did no better between like cases than predicting no change. On Si its +1/0 levels were on average 0.31 eV too low (28%), and its 0/−1 levels 0.13 eV too high (12%). On SiC those of a C adatom over a second-layer C, which may not be the measured centre, were 2.01 eV too high (62%). Against 46 measured levels of main-group defects in bulk crystals, placed in the middle of such stacks' channels, HSE06 gave a value for 43, and was 0.13 eV off on average (7% of the gap). That missed our marks, but beat predicting no change between like cases. Against 24 measured levels of transition metals placed likewise, HSE06 was 0.18 eV off on average (13% of the gap). That passed our check. Against 9 measured levels in insulators, which are less surely assigned, HSE06 gave a value for 7, and was 0.54 eV off on average (8% of the insulator's calculated gap), mostly too low. That missed our marks, but beat predicting no change between like cases. Against 36 measured valence offsets at insulators, HSE06 was 0.73 eV off on average (36% of their size), mostly too low. That missed our marks, but beat predicting no change between like cases. HSE06's isotropic hyperfine couplings were a median of 22% from 9 measured ones. That missed our marks, but beat predicting no change between like cases."], "members": [{"member": "a regular O atom, as a place where a carrier may trap itself, 3.0 Å into the amorphous Al₂O₃ from interface 1, amorphous InGaZn₄O₇ under amorphous Al₂O₃ (at O137, which was bonded to two Al)", "HSE06": 0.1, "HISS": 0.46, "TASK": -0.77}, {"member": "a regular O atom, as a place where a carrier may trap itself, 5.6 Å into the amorphous InGaZn₄O₇ from interface 1, amorphous InGaZn₄O₇ under amorphous Al₂O₃ (at O138, which was bonded to two Zn and one In)", "HSE06": 0.18, "HISS": 0.32, "TASK": -0.11}], "agreement": {"margin": 0.05, "HISS against HSE06": {"on_each_member's_sign": {"agree": 2, "disagree": 0}, "on_each_pair's_order": {"agree": 0, "disagree": 1}, "mean_difference": 0.25, "mean_absolute_difference_as_percent_of_the_mean_size": 178.6, "mean_absolute_difference_in_changes_between_members_as_percent_of_their_mean_size": 275.0}, "TASK against HSE06": {"on_each_member's_sign": {"agree": 0, "disagree": 2}, "on_each_pair's_order": {"agree": 1, "disagree": 0}, "mean_difference": -0.58, "mean_absolute_difference_as_percent_of_the_mean_size": 414.3, "mean_absolute_difference_in_changes_between_members_as_percent_of_their_mean_size": 725.0}}}, {"quantity": "the formation energy of charge +1, in eV, with atoms exchanged with their elements and the Fermi level at the valence edge of amorphous InGaZn₄O₇", "methods_and_checks": ["Plane-wave PAW DFT, with waves that fade out about a cutoff of 510 eV and end at 561, the one k-point (¼, ¼, ¼) and 0.01 eV of Gaussian smearing. The meta-GGA r²SCAN and the screened hybrid HSE06 each relaxed all the atoms, at a fixed lattice. Each cell is a periodic stack of 200 to 350 atoms or so, and a charge's images are corrected for in a model of layered dielectrics. Each charge has the lowest form that a search found near that site with the charge kept at the defect. Where a level lies outside the stack's gap, one of its charges is only metastable, and may lie several eV over a form that gives its carrier to the bands. A layer's band edges are calculated apart, in the same functional on a k-mesh, and lined up by the potential at its inner atoms. They are the bulk material's, and lack a thin layer's confinement, though a monolayer's are those of the lone sheet. A crystal's have r²SCAN's shift from spin–orbit coupling, which nothing else has, and a glass's lie in the tails of its bands. Against 10 measured levels of dangling bonds at Si and SiC under SiO₂, HSE06 was 0.58 eV off on average (28% of the gap). That failed our check, as it did no better between like cases than predicting no change. On Si its +1/0 levels were on average 0.31 eV too low (28%), and its 0/−1 levels 0.13 eV too high (12%). On SiC those of a C adatom over a second-layer C, which may not be the measured centre, were 2.01 eV too high (62%). Against 46 measured levels of main-group defects in bulk crystals, placed in the middle of such stacks' channels, HSE06 gave a value for 43, and was 0.13 eV off on average (7% of the gap). That missed our marks, but beat predicting no change between like cases. Against 24 measured levels of transition metals placed likewise, HSE06 was 0.18 eV off on average (13% of the gap). That passed our check. Against 9 measured levels in insulators, which are less surely assigned, HSE06 gave a value for 7, and was 0.54 eV off on average (8% of the insulator's calculated gap), mostly too low. That missed our marks, but beat predicting no change between like cases. Against 36 measured valence offsets at insulators, HSE06 was 0.73 eV off on average (36% of their size), mostly too low. That missed our marks, but beat predicting no change between like cases. HSE06's isotropic hyperfine couplings were a median of 22% from 9 measured ones. That missed our marks, but beat predicting no change between like cases."], "members": [{"member": "a regular O atom, as a place where a carrier may trap itself, 3.0 Å into the amorphous Al₂O₃ from interface 1, amorphous InGaZn₄O₇ under amorphous Al₂O₃ (at O137, which was bonded to two Al)", "HSE06": -0.1, "HISS": -0.45}, {"member": "a regular O atom, as a place where a carrier may trap itself, 5.6 Å into the amorphous InGaZn₄O₇ from interface 1, amorphous InGaZn₄O₇ under amorphous Al₂O₃ (at O138, which was bonded to two Zn and one In)", "HSE06": -0.18, "HISS": -0.32}], "agreement": {"margin": 0.05, "HISS against HSE06": {"on_each_member's_sign": {"agree": 2, "disagree": 0}, "on_each_pair's_order": {"agree": 0, "disagree": 1}, "mean_difference": -0.245, "mean_absolute_difference_as_percent_of_the_mean_size": 175.0, "mean_absolute_difference_in_changes_between_members_as_percent_of_their_mean_size": 262.5}}}]}